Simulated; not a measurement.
{"formula": "Li3YBr4Cl2", "space_group": "C2", "property": "band gap", "method": {"name": "HSE06, without phonons or spin–orbit coupling, but for the values that name the coupling", "program": "dft"}, "notes": ["Coordinates of k are in the reciprocal axes of the conventional cell."], "structure": {"cell": {"a": 6.725, "b": 11.516, "c": 6.68, "beta": 110.87}, "sites": [["Li", "2a", 0, 0, 0], ["Li", "2a", 0, 0.3406, 0], ["Li", "2b", 0, 0.4875, 0.5], ["Y", "2a", 0, 0.6776, 0], ["Br", "4c", 0.247, 0.5018, 0.258], ["Br", "4c", 0.2466, 0.1669, 0.2492], ["Cl", "4c", 0.252, 0.8452, 0.2222]], "relaxed_in": "r²SCAN+rVV10", "starting_structure": "a calculated one, made by putting other elements into a structure from the Materials Project or the Crystallography Open Database and relaxing it with the learned potential PET-OMat"}, "values": {"band_gap_eV": 5.31, "gap_type": "indirect", "valence_top_at": "zone-boundary point k = (0, 1, 0)", "conduction_bottom_at": "zone-boundary point k = (0.5, 0.5, −0.5)", "least_direct_gap_eV": 5.36, "least_direct_gap_at": "zone-boundary point k = (0, 1, 0)", "band_gap_with_spin_orbit_eV": 5.27}, "ground_state": {"method": "r²SCAN+rVV10", "program": "dft", "energy_above_hull_meV_per_atom": 10, "band_gap_eV": 4.55, "magnetic_order": "none"}, "notes_on_the_results": {"notes": ["The gap with spin–orbit coupling is HSE06's, less the 0.04 eV that the coupling takes from the gap in r²SCAN on this structure."], "on_the_method": {"known_error": "In our tests on ten ionic halides to which it gave 4 to 6 eV, HSE06 was 1.1 to 2.6 eV narrower than the measured band gap."}}, "run_times": {"this_property": ["HSE06 single point with band energies (10 atoms, 3×3×3 k-mesh, bands at 5 k-points): 22 s on 16 vCPUs (Intel Xeon).", "r²SCAN single point, 2 runs (10 atoms): 11 s (36 k-points) and 29 s (180 k-points) on 4 vCPUs (Intel Xeon).", "r²SCAN single point with band energies, 2 runs (10 atoms, 36 k-points): 17 s (bands at 13 k-points) and 45 s (bands at 68 k-points) on 4 vCPUs (Intel Xeon).", "r²SCAN+SOC single point with band energies (10 atoms, 36 k-points, with a search for the band edges over many further k-points): 27 s on 16 vCPUs (Intel Xeon).", "Together these used 20 vCPU-minutes.", "Of these, the runs added for a study of the band edges with spin–orbit coupling (methods run: r²SCAN, r²SCAN+SOC) used 14 vCPU-minutes.", "A calculation may also rest on runs that weren't added for it."]}}